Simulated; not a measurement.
{"formula": "Ni3P", "space_group": "I-4", "property": "the thermal expansion, the Grüneisen parameter, and the volume and bulk modulus when warm", "method": {"name": "quasi-harmonic phonons, starting from the crystal as relaxed in r²SCAN", "program": "The DFT code; the learned potential PET-OMAD; the learned potential PET-MAD; the learned potential PET-OMat", "settings": {"functional": "r2SCAN", "axes": false}, "run_in": "r²SCAN", "by_quantity": ["bulk modulus: r²SCAN, Reuss's bound at 300 K", "Grüneisen parameter: r²SCAN, quasi-harmonic to first order, at 300 K", "heat capacity: r²SCAN, quasi-harmonic to first order, at constant pressure, with the electrons' part, if any, at 300 K", "linear thermal expansion: r²SCAN, quasi-harmonic to first order, at 300 K; a mean over directions", "mean linear thermal expansion: r²SCAN, quasi-harmonic to first order; a mean over directions"], "in_general": "Phonons at a few wavevectors are calculated with the crystal pulled and pushed, after relaxing it in the chosen functional. Grüneisen's relation gives the expansion, at the volume of 0 K. Further anharmonicity and magnetic disorder are left out. For 50 simple crystals at 300 K, PBEsol and r²SCAN were typically 5–10% off measurement, and one time in ten a quarter off (Adachi, 2009; Corruccini and Gniewek, 1961; others). The DFT code gives the forces and stresses. Our own scripts take the compliance and the phonons by finite differences, and sum over the modes. Learned potentials, on structures that they relaxed, usually guide the choice of wavevectors and swelling.", "caveats": ["Learned potentials only chose its wavevectors and screened its stability.", "Here the full approximation takes each frequency as a straight line in the strain. In our test on seven cubic crystals, a fifth to a third of its rise over the first-order value came from that simplification.", "This first-order formula was chosen here over the full quasi-harmonic one because it matched measured expansions better, and this crystal may have been among those compared."]}, "caution": "Some of these results are doubtful; see the notes after them.", "values": {"mean_linear_thermal_expansion_at_300_K_by_r²SCAN_in_10⁻⁶/K": 11.7, "mean_linear_thermal_expansion_from_300_to_1000_K_by_r²SCAN_in_10⁻⁶/K": 12.7, "mean_Grüneisen_parameter_at_300_K_by_r²SCAN": 2.12, "thermal_pressure_coefficient_at_300_K_by_r²SCAN_in_MPa/K": 7.51, "Reuss_bulk_modulus_at_300_K_by_r²SCAN_in_GPa": "208.2 (and 219.9 at 0 K without vibrations)", "heat_capacity_at_constant_pressure_at_300_K_by_r²SCAN_in_J/(K·mol_of_atoms)": 23.3, "volume_at_300_K_with_vibrations_by_r²SCAN_in_Å³_per_atom": "10.77 (and 10.63 without them)", "mean_linear_thermal_expansion_at_300_K_in_the_full_quasi-harmonic_approximation_by_r²SCAN_in_10⁻⁶/K": 12.5, "share_of_the_positive_part_of_the_expansion_at_300_K_that_modes_with_a_negative_Grüneisen_parameter_cancel_by_r²SCAN_in_%": 0}, "structure": {"cell": {"a": 8.867, "c": 4.328}, "sites": [["Ni", "8g", 0.0328, 0.1344, 0.2264], ["Ni", "8g", 0.0767, 0.6118, 0.0083], ["Ni", "8g", 0.1674, 0.7204, 0.495], ["P", "8g", 0.0488, 0.215, 0.7308]], "relaxed_in": "r²SCAN", "starting_structure": "a measured one from the Crystallography Open Database"}, "notes_on_the_results": {"notes": ["Thermal expansion, quasi-harmonic to first order, in the DFT code with r²SCAN. The phonons are frozen waves at one special wavevector, in a supercell of 32 atoms, with the crystal pulled and pushed by up to 0.8%. The wavevectors were chosen by the learned potentials PET-OMAD and PET-MAD, which give 11.2 and 13.2 × 10⁻⁶/K for the mean coefficient, on structures that the potentials relaxed and DFT didn't. In our tests such a set typically missed a denser one's mean coefficient by 1%, and one time in ten by 4%.", "At 300 K the mean linear coefficient is 11.7 × 10⁻⁶/K. The mean coefficient is 6.5 at 100 K, 10.4 at 200 K, 12.2 at 400 K, 12.6 at 500 K, 12.9 at 700 K, 13.1 at 1000 K and 13.3 at 1300 K, and averages 12.7 from 300 to 1000 K. The modes and the stiffness are kept as at 0 K, so a real crystal's coefficient usually rises further when hot.", "At 300 K the coefficient is the mean Grüneisen parameter, 2.12, times the heat capacity, 3.53 J/(K cm³), over three times the bulk modulus, 214.4 GPa by Reuss's bound, all at the volume that zero-point motion gives at 0 K. The first two multiply to the thermal pressure coefficient, by which the pressure rises at fixed volume: 7.51 MPa/K. The full quasi-harmonic approximation, which lets the crystal soften as it swells, gives 12.5 × 10⁻⁶/K, which is no surer. Here the full approximation takes each frequency as a straight line in the strain. In our test on seven cubic crystals, a fifth to a third of its rise over the first-order value came from that simplification.", "The lowest third of the modes, at 127 cm⁻¹ on average and with 93% of their kinetic energy on Ni, have a Grüneisen parameter of 2.26, and add 4.4 × 10⁻⁶/K to the mean coefficient. For the middle third (204 cm⁻¹, 92% on Ni) those are 2.05 and 3.8, and for the highest (341 cm⁻¹, 60% on P) 2.08 and 3.3. In our test, a finer set of wavevectors typically moved such a parameter by under 0.1, but by up to 0.4, and a frequency by up to 6%. The electrons add 0.1 × 10⁻⁶/K to the mean coefficient. No mode at these wavevectors has a negative Grüneisen parameter.", "Zero-point motion changes the static crystal's volume by +0.61%, and warming to 300 K by a further +0.68%, which makes 10.77 Å³ per atom. That takes the bulk modulus from the static crystal's 219.9 GPa to 208.2. The heat capacity at 300 K is 22.8 J/(K·mol of atoms) at constant volume, and 23.3 at constant pressure. Of each, 0.4 is the electrons'.", "The calculated modes' frequencies follow, in cm⁻¹ at the volume of 0 K, with each one's Grüneisen parameter under an even pressure in brackets. At the zone-boundary point q = (0, 0, 1) ≡ (1, 0, 0): 2 × 88 (1.66), 92 (1.75), 104 (2.96), 109 (2.88), 2 × 112 (2.20), 115 (2.13), 2 × 139 (2.31), 2 × 144 (2.32), 151 (2.06), 162 (2.28), 163 (2.60), 2 × 164 (2.64), 174 (2.33), 179 (2.54), 2 × 179 (2.24), 183 (2.16), 206 (1.58), 2 × 207 (1.90), 220 (1.88), 2 × 225 (1.79), 226 (1.83), 227 (2.29), 2 × 232 (1.85), 235 (2.50), 251 (2.09), 259 (1.99), 276 (1.92), 333 (2.20), 2 × 337 (2.12), 337 (2.28), 365 (2.11), 2 × 366 (2.08), 381 (2.03), 395 (2.02), 2 × 401 (1.93), 423 (1.82). Here q is in the reciprocal axes of the conventional cell. After ≡ comes the shortest equivalent wavevector.", "In DFT the crystal is stable at the wavevectors that were calculated, near the volume that zero-point motion gives it, and hasn't been tested elsewhere. The electrons are smeared by 0.25 eV, which can hide an instability that comes from states near the Fermi level. The crystal is stable throughout the zone in the learned potentials PET-OMAD, PET-MAD and PET-OMat, on structures that the potentials relaxed and DFT didn't. Left out are defects, melting and other changes of phase, and any anharmonicity beyond the modes' shift with strain. In our test the first-order coefficient in plain r²SCAN was 15% too low for Ti, and 11% for Cu."], "on_the_method": {"caveats": ["The crystal is stable throughout the zone in the learned potentials PET-OMAD, PET-MAD and PET-OMat, on structures that the potentials relaxed and DFT didn't. Left out are defects, melting and other changes of phase, and any anharmonicity beyond the modes' shift with strain. In our test the first-order coefficient in plain r²SCAN was 15% too low for Ti, and 11% for Cu.", "The wavevectors were chosen by the learned potentials PET-OMAD and PET-MAD, which give 11.2 and 13.2 × 10⁻⁶/K for the mean coefficient, on structures that the potentials relaxed and DFT didn't. In our tests such a set typically missed a denser one's mean coefficient by 1%, and one time in ten by 4%.", "For the middle third (204 cm⁻¹, 92% on Ni) those are 2.05 and 3.8, and for the highest (341 cm⁻¹, 60% on P) 2.08 and 3.3. In our test, a finer set of wavevectors typically moved such a parameter by under 0.1, but by up to 0.4, and a frequency by up to 6%."]}}, "run_times": {"this_calculation": ["The learned potential PET-OMAD, relaxation, and quasi-harmonic phonons in supercells (16-atom unit cell): 60 s on 4 vCPUs (Intel Xeon).", "The learned potential PET-MAD, relaxation, and quasi-harmonic phonons in supercells (16-atom unit cell): 85 s on 4 vCPUs (Intel Xeon).", "The learned potential PET-OMat, relaxation, and quasi-harmonic phonons in supercells (16-atom unit cell): 62 s on 4 vCPUs (Intel Xeon).", "r²SCAN single point, 32 runs (16 atoms, 320 k-points): from 2.0 min to 3.6 min (541 eV cutoff) on 4 vCPUs (Intel Xeon), summing to 88 min.", "r²SCAN single point, 26 runs (32 atoms, 80 k-points): 65 s to 4.2 min each on 16 vCPUs, summing to 55 min.", "Together these used 21 vCPU-hours."]}}